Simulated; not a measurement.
{"step": "Mo(NH)Cl3* → MoCl3* + NH*", "face": "β-Mo₂N(001)", "about": "Part of a network of reactions for the thermal atomic layer deposition of Mo2N on itself. The slab was cut from the crystal at rev-vdW-DF2's lattice (a = 4.244, c = 7.987 Å), and is 10.3 Å thick, with its lowest 67% of atoms held and Mo and N outermost. In rev-vdW-DF2 it had the lowest surface energy of 12 endings with the film's own formula, of 8 low-index faces that aren't polar, each in its smallest cell. In rev-vdW-DF2's tests of this slab with Cl, CO and an adatom, a finer k-mesh than the energies' moved an energy of adsorption by up to 0.03 eV (1.3%), a wider cell (where the site was the same) by 0.01 eV (0.4%), and more held layers by 0.01 eV (0.6%), where the percentages are of those energies' mean size. In rev-vdW-DF2 3.5% of the bulk crystal's phonon modes are imaginary, down to 125i cm⁻¹, so it may distort, though this slab didn't. By that functional's static energies this ending would take up more N wherever the film is stable, so a lone fragment here binds to a face that would probably be partly covered. Vibrations are taken on a rigid slab, so by the reduced mass the stretch of a bond to one of its N, other than H's, can be a quarter or more too low. The film is taken to be this form of the crystal, though it may grow in another, or be amorphous.", "method": "Plane-wave PAW DFT in our DFT code. rev-vdW-DF2 made the structures and vibrations, from starts that learned potentials proposed, and r²SCAN+rVV10, optB88-vdW and RPBE are single points on those structures. optB88-vdW is close kin to rev-vdW-DF2, so their agreement shows little, and RPBE has no dispersion, so it binds large fragments too weakly. A star marks what is adsorbed. Each fragment is alone in its cell on a clean face, where a film that grows is crowded and rough. Energies are electronic, with no zero-point energy unless they say so. The slab is Mo72N36, with its lowest 72 atoms held, in a cell of 1.08 nm² by 25 Å, with a dipole correction. Its k-mesh is 2×2 shifted for structures and 3×3 shifted for energies, which are extrapolated from a Gaussian smearing of 0.2 eV. Each energy had a search for lower electronic states. rev-vdW-DF2's also tested for a magnet, and the other methods have spin only where it found one. Wavenumbers are with the slab held still, so by the reduced mass the stretch of a bond to one of its atoms is too low, by up to about half where that atom is much the lighter. Reactants and products are each at their lowest found, and apart, from runs that aren't among those timed here. Atoms count as bonded within 1.22 times the sum of their covalent radii plus 0.1 Å, and hollows of different stacking aren't told apart.", "search": "The learned potential PET-MAD began 18 scans and 40 guesses with the bonds half made, and refined the lowest, which it also tried at 24 other places. Another learned potential climbed from 32 copies of the lowest tops. DFT tried 3 of the lowest paths, and a lower one may exist. Moves between sites and conformers are taken to be faster than the step. One calculator jumped between all these structures, which is the likely cause of any warning on its trajectory's energy.", "known_errors": ["Against 15 barriers of small molecules on Ru, Rh, Ir and NiAl, derived from measurements (three are those of functionals that match molecular beams, one of them RPBE), the mean absolute error was 0.41 eV (46% of the mean size) in rev-vdW-DF2, 0.50 (55%) in r²SCAN+rVV10, 0.35 (39%) in optB88-vdW and 0.16 (18%) in RPBE. On average rev-vdW-DF2 put the 7 from the gas 0.56 eV (77%) too low, the 5 splittings on the surface 0.29 eV (31%) too low and the 3 recombinations 0.28 eV (22%) too high. In rev-vdW-DF2, 29 differences between them of over 0.2 eV (0.87 on average) were 58% off, and 86% had the right sign. So rev-vdW-DF2 missed our pass mark (0.2 eV and 25%, with differences under 50% off and 85% right in sign). RPBE met it. Trends between faces are barely tested. No measured case had a halogen, a precursor or a large ligand, or was on Mo or a silicide.", "In all 26 whole reactions that were checked against tabulated enthalpies (of metal halides, carbonyls and RuO₄), all four methods put the way from the gaseous precursor to the film too far uphill, by a mean 1.6 to 1.9 eV a molecule (47% to 57% of the mean size). Their spread doesn't show this error, and how it's shared among the steps is unknown.", "A random 162 steps were searched again on PET-MAD alone, about three times as hard and from another seed. In rev-vdW-DF2 its top was over 0.1 eV lower (about 14% of a typical barrier) in 24, and that much higher in 11. Only 10 of the lower ones were converged saddles that lead to the products, and those were at most 0.5 eV lower.", "As a test of the program alone, VASP made r²SCAN+rVV10 single points on the same structures for 1099 steps of smaller fragments without spin. Its barriers differed from our DFT code's by a mean 0.004 eV (0.6% of their mean size), and by at most 0.03."], "outcome": "The top is a saddle that was converged on DFT's forces, with a negative curvature along its mode. DFT relaxations from its two sides gave the structures before and after it. Those could stop at 0.05 eV/Å, so either may be a shelf and no true minimum.", "top_above_the_reactants_eV": {"rev-vdW-DF2": 1.34, "r²SCAN+rVV10": 1.35, "optB88-vdW": 1.26, "RPBE": 1.41, "range": "0.15 eV, 11% of their mean size (0.09 eV without RPBE)"}, "reaction_energy_eV": {"rev-vdW-DF2": 0.39, "r²SCAN+rVV10": 0.46, "optB88-vdW": 0.36, "RPBE": 0.49, "range": "0.13 eV, 31% of their mean size (0.10 eV without RPBE)", "signs": "agree"}, "rates": {"about": "By transition-state theory, at kT/h over the highest in free energy of the top and the two sides, with no tunnelling, diffusion or count of equivalent paths. Where two fragments meet, a constant is per site, and is to be multiplied by both coverages. The adsorbate's atoms vibrate harmonically on a rigid slab, with imaginary modes and those under 50 cm⁻¹ raised to that, which understates the entropy of what is loosely bound.", "°C": [200, 300, 400], "forward": {"rev-vdW-DF2_zero_point_change_to_the_top_eV": -0.03, "rev-vdW-DF2_prefactor_over_the_top_at_300_°C_per_s": "3.9e+12", "log10_rate_constant_per_s": {"rev-vdW-DF2": [-1.4, 1.0, 2.8], "r²SCAN+rVV10": [-1.6, 0.9, 2.7], "optB88-vdW": [-0.6, 1.7, 3.4], "RPBE": [-2.2, 0.4, 2.2], "range": [1.6, 1.3, 1.2], "range_without_RPBE": [1.0, 0.8, 0.7]}}, "backward": {"rev-vdW-DF2_zero_point_change_to_the_top_eV": -0.01, "rev-vdW-DF2_prefactor_over_the_top_at_300_°C_per_s": "1.4e+12", "log10_rate_constant_per_s": {"rev-vdW-DF2": [2.1, 3.9, 5.1], "r²SCAN+rVV10": [2.7, 4.4, 5.5], "optB88-vdW": [2.6, 4.3, 5.5], "RPBE": [2.4, 4.1, 5.3], "range": [0.6, 0.5, 0.4], "range_without_RPBE": [0.6, 0.5, 0.4]}}}, "in_rev-vdW-DF2": {"apart": {"Mo(NH)Cl3*": "Mo to 4 Mo; Cl to 1 Mo (×3); N to 1 Mo", "MoCl3*": "Mo to 4 Mo; Cl to 1 Mo (×3)", "NH*": "N to 4 Mo"}, "along_the_path": {"before": {"eV_against_the_top_on_the_structures_mesh": -0.23, "parting_Mo1–N5_Å": 2.17, "bonded": "Mo to 3 Mo; Cl to 1 Mo (×3); N to 2 Mo"}, "top": {"eV_against_the_top_on_the_structures_mesh": 0.0, "parting_Mo1–N5_Å": 2.79, "bonded": "Mo to 4 Mo; Cl to 1 Mo (×3); N to 2 Mo"}, "after": {"eV_against_the_top_on_the_structures_mesh": -0.96, "parting_Mo1–N5_Å": 3.83, "bonded": "Mo to 4 Mo; Cl to 1 Mo (×3); N to 4 Mo"}}, "at_the_top": {"bonds_to_the_slab_Å": {"Mo1–Mo(s)": [2.38, 2.82, 3.02, 3.33], "Cl2–Mo(s)": [2.47], "Cl3–Mo(s)": [2.5], "Cl4–Mo(s)": [2.48], "N5–Mo(s)": [2.06, 2.12]}, "own_bonds_Å": {"Mo1–Cl2": 2.54, "Mo1–Cl3": 2.43, "Mo1–Cl4": 2.41, "N5–H6": 1.03}, "bader_charge_e": -1.68, "bader_charges_e": {"Mo1": 0.88, "Cl2": -0.57, "Cl3": -0.58, "Cl4": -0.57, "N5": -1.18, "H6": 0.33}, "work_function_eV": {"clean": 4.15, "with_it": 4.44}, "d_band_centre_of_the_bonded_atoms_when_clean_eV": -0.31, "largest_move_of_a_slab_atom_Å": 0.38, "wavenumbers_cm-1": "77i 83 106 129 159 172 183 194 203 213 235 271 277 312 509 582 810 3316", "structure_Å": "Mo1 0.00 0.00 1.73; Cl2 -1.85 -1.66 2.24; Cl3 -1.81 1.54 2.25; Cl4 1.54 -1.81 2.15; N5 2.29 1.54 1.30; H6 2.22 2.35 1.93; Mo(s) 0.89 1.13 -0.16; Mo(s) -2.04 -1.77 -0.22; Mo(s) 0.84 -1.85 -0.23; Mo(s) -2.00 1.17 -0.21; Mo(s) 3.79 1.29 -0.17"}}, "doubts": ["Some of these results are doubtful; see the notes after them."], "notes_on_the_results": {"doubts": ["Mo(NH)Cl3* had the program's warning on its electronic state: density in vacuum."]}, "run_times": ["a search for a fragment's poses with the learned potential PET-MAD (114 atoms): 699 s on 16 vCPUs (AMD EPYC).", "a search for a step's saddles with the learned potential PET-MAD (114 atoms): 562 s on 16 vCPUs (AMD EPYC).", "rev-vdW-DF2 search for a saddle and its ends in our DFT code, with the learned potential PET-MAD choosing the steps (114 atoms): 3,655 s on 16 vCPUs (AMD EPYC).", "rev-vdW-DF2 relaxation of a slab in our DFT code (108 atoms): 56 s on 16 vCPUs (AMD EPYC).", "rev-vdW-DF2 single point on a slab in our DFT code, with a search for lower electronic states, 3 runs (108 to 114 atoms): 35 to 506 s each on 16 vCPUs (AMD EPYC, Intel Xeon).", "r²SCAN+rVV10 single point on a slab in our DFT code, with a search for lower electronic states, 2 runs (108 to 114 atoms): 198 to 332 s each on 16 vCPUs (AMD EPYC, Intel Xeon).", "optB88-vdW single point on a slab in our DFT code, with a search for lower electronic states, 2 runs (108 to 114 atoms): 84 to 247 s each on 16 vCPUs (AMD EPYC, Intel Xeon).", "RPBE single point on a slab in our DFT code, with a search for lower electronic states, 2 runs (108 to 114 atoms): 97 to 180 s each on 16 vCPUs (Intel Xeon).", "searches for saddles and their ends with a learned potential, and not DFT (114 atoms): 13 s on one shared H100.", "rev-vdW-DF2 force constants of an adsorbate by finite differences in our DFT code (114 atoms): 571 s on 16 vCPUs (AMD EPYC)."]}